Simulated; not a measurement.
{"formula": "K2Co(SO4)2·6H2O", "space_group": "P2_1/c", "property": "band gap", "method": {"name": "HSE06, without phonons or spin–orbit coupling", "program": "dft", "known_error": "In our tests on 44 magnetic insulators of 3d metals, HSE06 missed the measured gap, mostly an edge of absorption, by 0.7 eV on average, and was usually too wide."}, "notes": ["Excitations within a partly filled d shell can absorb light far below this gap.", "Coordinates of k are in the reciprocal axes of the conventional cell.", "The remaining notes are on the crystal's structure and ground state.", "r²SCAN+U can choose the wrong magnetic order, or give one to a crystal that really has none."], "caution": "The crystal's structure or ground state is in some doubt; see the notes after the results.", "values": {"band_gap_eV": 5.13, "gap_type": "direct", "valence_top_at": "zone-boundary point k = (0.5, 0, 0)", "conduction_bottom_at": "zone-boundary point k = (0.5, 0, 0)", "least_direct_gap_eV": 5.13, "sizes_of_the_largest_moments_within_atomic_spheres_μB": {"Co": 2.64}}, "structure": {"cell": {"a": 6.156, "b": 12.103, "c": 8.994, "beta": 104}, "sites": [["K", "4e", 0.3399, 0.1607, 0.6346], ["Co", "2a", 0, 0, 0], ["H", "4e", -0.0088, 0.1929, 0.8567], ["H", "4e", 0.078, 0.6021, 0.7702], ["H", "4e", 0.0907, 0.1217, 0.2566], ["H", "4e", 0.3201, 0.0833, 0.2254], ["H", "4e", 0.3358, 0.563, 0.3915], ["H", "4e", 0.3346, 0.646, 0.5265], ["S", "4e", 0.2793, 0.6327, 0.0858], ["O", "4e", 0.0283, 0.118, 0.8287], ["O", "4e", 0.0551, 0.6694, 0.102], ["O", "4e", 0.1697, 0.1101, 0.1756], ["O", "4e", 0.2584, 0.5747, 0.9388], ["O", "4e", 0.2971, 0.57, 0.4908], ["O", "4e", 0.3815, 0.5565, 0.2131], ["O", "4e", 0.4289, 0.7301, 0.094]], "relaxed_in": "r²SCAN+U (U = 2.3 eV on Co)", "starting_structure": "a measured one from the Crystallography Open Database"}, "ground_state": {"method": "r²SCAN+U", "program": "dft", "energy_above_hull_meV_per_atom": 0, "band_gap_eV": 4.03, "magnetic_order": "ferromagnetic", "kind_of_order_is_decided_in_this_method": false}, "notes_on_the_results": {"notes": ["Both edges belong to the minority spin.", "The conduction bands are as low at the zone-boundary point k = (0, 0, 0.5), to within 0.01 eV.", "The remaining notes are on the crystal's structure and ground state.", "The magnetic order is undecided, since the lowest states are too close to rank with confidence."]}, "run_times": {"this_property": ["HSE06 single point with band energies (62 atoms, 12 k-points, bands at 6 k-points, spin-polarised): 1.9 min on 32 vCPUs (AMD EPYC)."]}}